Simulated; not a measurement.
{"formula": "Sr6Y2Ga4O15", "space_group": "C2", "property": "point defect", "of": {"defect": "Y on Ga's site", "site": ["Ga", "4c", 0.0124, 0.51, 0.2348]}, "method": {"name": "r²SCAN supercell at one k-point, searched from several starting structures in PBEsol, corrected for its size, and set against HSE06's band edges", "program": "VASP 6.6.1, with our DFT code for the band edges and the permittivity, and pydefect 0.10.1 for the correction", "known_error": "This sort of defect wasn't checked systematically, but donors' levels deeper than 0.1 eV were 0.4 eV from measured ones on average, and anion vacancies' 0.6 eV, and localised holes were up to 0.8 eV too deep; formation energies were 0.5 eV off for Schottky and Frenkel pairs, nearly all in halides, and a like calculation of neutral oxygen vacancies was 0.8 eV off."}, "notes": ["The remaining notes are on the crystal's structure and ground state.", "The gap in r²SCAN is typically 20 to 30% too narrow, by our tests."], "caution": "Some of these results are doubtful; see the notes after them.", "structure": {"cell": {"a": 17.705, "b": 5.808, "c": 7.825, "beta": 90.61}, "sites": [["Sr", "2a", 0, 0, 0], ["Sr", "2b", 0, 0.9406, 0.5], ["Sr", "4c", 0.1581, 0.5839, 0.97], ["Sr", "4c", 0.1764, 0.562, 0.503], ["Y", "4c", 0.1569, 0.0553, 0.2458], ["Ga", "4c", 0.0124, 0.51, 0.2348], ["Ga", "4c", 0.1898, 0.0695, 0.7585], ["O", "2a", 0, 0.5402, 0], ["O", "4c", 0.0404, 0.2116, 0.2696], ["O", "4c", 0.0738, 0.6372, 0.6862], ["O", "4c", 0.0919, 0.718, 0.2659], ["O", "4c", 0.1356, 0.0378, 0.9558], ["O", "4c", 0.1631, 0.0563, 0.5302], ["O", "4c", 0.2331, 0.3515, 0.2222], ["O", "4c", 0.2378, 0.3517, 0.7705]], "relaxed_in": "r²SCAN", "starting_structure": "a guess, made by putting other elements into another crystal's structure, and relaxing or resizing it with learned potentials"}, "values": {"host_band_gap_eV": 5.23, "stable_charges": [2, 1, 0, -2], "transition_levels": [{"charges": "+2/+1", "above_valence_band_eV": null, "below_conduction_band_eV": null}, {"charges": "+1/0", "above_valence_band_eV": 1.42, "below_conduction_band_eV": 3.82, "kind": "hole localised at the defect"}, {"charges": "0/-2", "above_valence_band_eV": 4.65, "below_conduction_band_eV": 0.58}], "formation_energy_with_fermi_level_at_valence_band_top_eV": {"+2": -1.08, "+1": -0.59, "0": 0.82, "-1": 6.36, "-2": 10.12}, "formation_energy_with_fermi_level_in_mid_gap_eV": 0.82, "growth_for_these_energies": {"favours_the_defect": "most", "chemical_potentials_from_elements_at_0_K_eV": {"Y": -4.0, "Ga": -0.06}, "in_equilibrium_with": ["solid SrY₂O₄ from the Materials Project", "solid SrO from the Materials Project"]}, "opposite_growth": {"chemical_potentials_from_elements_at_0_K_eV": {"Y": -4.12, "Ga": -0.05}, "in_equilibrium_with": ["solid Sr₂Ga₂O₅ from the Materials Project"], "adds_to_formation_energy_eV": 0.13}, "unpaired_electrons": {"+2": 0, "+1": 1, "0": 0, "-2": 0}, "capture_of_a_carrier": {"charge_before": 1, "captures": "electron", "zero_phonon_line_eV": 3.82, "relaxation_energy_eV": 1.48, "mean_phonon_energy_meV": 52, "huang_rhys_factor": 28.5, "classical_barrier_to_nonradiative_capture_eV": 0.93, "emission_peak_if_radiative_eV": 2.34, "emission_width_at_300_K_eV": 0.75}}, "ground_state": {"method": "r²SCAN", "program": "our DFT code", "energy_above_hull_meV_per_atom": 0, "magnetic_order": "none"}, "notes_on_the_results": {"notes": ["Charges from +2 to −2 were calculated, in a supercell of 81 atoms whose images lie 9.7 Å apart. There, at one mean-value k-point, away from Γ, VASP relaxed 18 defect structures with PBEsol, and then, with r²SCAN, the best at each charge that the defect held. A relaxation stops, often at its first step in the second functional, once it is predicted to gain under 4 meV more in the first or 8 meV in the second, and that gain is counted. One that runs out of steps may have up to 50 meV left. The size correction (after Kumagai and Oba) uses a static permittivity of 14 to 26 by axis. Of two sites it is on the one that is lowest at a charge of 0, by 0.53 eV in PBEsol. Its other charges were started only there, and on another site its levels may differ.", "Aligned by the mean electrostatic potential, HSE06's valence-band top lies 0.77 eV below r²SCAN's, and its conduction-band bottom 0.23 eV above r²SCAN's, whose gap is 4.23 eV with the supercell's settings. Unless it is said below, a deep level stays put while those edges move, so its depth changes by that edge's shift.", "The level (+2/+1) isn't settled, since if the localised hole comes out too deep, it comes out too near the valence band. The crossing (+2/0) doesn't depend on that, and lies 0.95 eV above the valence-band top. At the level (+1/0) the hole is localised on a pair of O that were 2.77 Å apart. Its energy is taken from the orbital that it empties, in the distorted cell with that orbital filled, since r²SCAN would spread it out, and moves with the valence-band top from r²SCAN to HSE06. The level (0/−2) takes more than one electron at once (negative U), and there the charge −1 lies 0.89 eV higher.", "At a charge of 0, it has 5 O at 2.13 to 2.29 Å, where Ga had 4 O at 1.81 to 1.87 Å, and lies 0.5 Å off the site, and one O atom has moved 1.2 Å towards the defect's site. At a charge of +2, it has 5 O at 2.06 to 2.25 Å, where Ga had 4 O at 1.81 to 1.87 Å, and lies 0.6 Å off the site, and 2 O atoms have moved 1.1 to 1.2 Å off their sites, and two O have formed a bond of 1.54 Å. At a charge of −2, it has 4 O at 2.12 to 2.16 Å, where Ga had 4 O at 1.81 to 1.87 Å, and lies 0.4 Å off the site, and one O atom has moved 1.3 Å away from the defect's site. At a charge of +1 the defect has the localised hole. It is shared by two O, which close from 2.77 to 2.36 Å and hold 55% and 27% of its orbital.", "At a charge of +1 the defect can capture an electron from the conduction-band bottom, which frees 3.82 eV. The atoms then move, by 4.5 amu^½ Å in mass-weighted distance, and give 1.48 eV to phonons, so the emission peaks at 2.34 eV. Of that relaxation, 0.40 eV is the correction for the cell's size, mostly for the ions' polarisation beyond it. The motion and its forces are only those within the cell. By the forces that set off that motion, the phonons' mean energy is 52 meV, and so the Huang–Rhys factor is 28. That makes the band 0.65 eV wide at half its height in the cold, and 0.75 eV at 300 K. The two states' parabolas cross 0.93 eV up, which is the classical barrier to capture without light. Any error in HSE06's gap passes into these energies. Stiff modes rule the phonons' mean energy, so the Huang–Rhys factor is a lower bound. The electron is taken from its band's edge, though by this method it first traps itself in this crystal, by 0.46 eV, which would lower the zero-phonon line by as much. In our tests in GaN, this method's emission peaks were 0.15 to 0.9 eV too low.", "At a charge of +2 at least one starting structure didn't settle, or rearranged the whole cell, and is left out.", "By this method a hole also traps itself in the perfect crystal, by 1.14 eV, so no more than the rest of its depth binds it to the defect.", "These numbers aren't settled, and are only for information. Counted from the valence-band top, the runs put the level (+2/+1) at 0.48 eV.", "O₂ is taken as no richer than at 1000 K and 1 bar, and all else is at 0 K. With the Fermi level less than 0.59 eV above the valence-band top, or less than 0.17 eV below the conduction-band bottom, its energy is below zero, so it would form until it had pushed the Fermi level back. The supercell's shape and volume were held, and the strain around this Y reaches its images, so the formation energies may be too high or too low.", "By this method, the last electron at a charge of −2 is bound hardly more deeply, if at all, than one that traps itself in the perfect crystal, which gains 0.46 eV with its self-interaction avoided. So it may belong or pass to the host, and that charge may not be stable. An electron that might trap itself beside it wasn't sought. This Y has its usual valence at a charge of 0, so at −2 the last electrons may be trapped on the host's atoms beside it. This Y has no valence electron left to give once the defect's charge is 0, so at +2 the further holes are on the host's atoms. Only the nearest neighbours are listed, so longer bonds may be left out. Where Y has a partly filled d shell, its levels are less sure, since r²SCAN misplaces such a shell. HSE06 often makes so wide a gap too narrow, by a few tenths of an eV or, in the widest, by over 2 eV, so levels may lie further from one edge or both than is given, and one just inside the true gap may be missed. The edges' error also passes into the formation energies of charged states, and of those with a shallow or localised carrier."]}, "run_times": {"this_property": ["Our DFT code, r²SCAN single point (27 atoms, 24 k-points): 29 s on 4 vCPUs (AMD EPYC).", "Our DFT code, HSE06 single point with band energies (27 atoms, 15 k-points, bands at 2 k-points): 1.8 min on 16 vCPUs (AMD EPYC).", "Our DFT code, r²SCAN single point with band energies (27 atoms, 50 k-points, bands at 4 k-points): 13 s on 16 vCPUs (AMD EPYC).", "Our DFT code, r²SCAN DFPT Γ-point phonons, permittivity and Born charges with their ground state (27 atoms, 24 k-points, further k-points of its own for the field's response): 2.1 min on 16 vCPUs (AMD EPYC).", "pydefect, finite-size charge corrections, 24 runs: 2 to 5 s each on 4 vCPUs (AMD EPYC), summing to 67 s.", "Its runs, timed or not, include those on the perfect crystal, and any on an element, but not those behind its hull of competing phases."]}}